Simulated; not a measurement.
{"formula": "Rb(NH3)2Br", "space_group": "C2/c", "property": "relaxed structure and formation energy", "method": {"name": "r²SCAN+rVV10", "program": "dft", "known_error": "On layered crystals in our tests, it missed measured formation enthalpies by 0.08 eV per atom and volumes by 1.9% on average. Its competing phases and elements may have used any of our builds. Put on one zero, their energies agreed within 0.13 meV per atom in nine of ten, but about one magnetic run in fifty ended in another state."}, "notes": ["The hull is built from a list of measured and predicted phases of these elements, in the same method. Most of those were relaxed by a learned potential and then loosely by DFT, which in a few left the potential's cell as it was.", "The formation energy leaves out zero-point energy, which matters with so much hydrogen, and in our tests those of compounds rich in N–H bonds lay 0.06 to 0.19 eV per atom below their measured enthalpies.", "A label such as H1 counts that element's sites, in the structure's order.", "The formation energy is relative to bcc Rb, N₂ molecules, H₂ molecules and solid Br₂.", "Our list of phases has no other structure of this formula, so none was compared.", "The gap in r²SCAN+rVV10 is typically 20 to 30% too narrow, by our tests."], "caution": "Some of these results are doubtful; see the notes after them.", "values": {"formation_energy_eV_per_atom": -0.672, "energy_above_hull_meV_per_atom": 16, "cohesive_energy_eV_per_atom": 3.26, "band_gap_eV": 4.64, "gap_is_direct": true, "least_direct_gap_eV": 4.64, "density_g_per_cm3": 2.51, "volume_Å3_per_atom": 13.18, "magnetic_order": "none", "dimensions_of_bonding": 3, "is_polar": false, "nearest_neighbours_Å": {"N–H": 1.02, "H–Br": 2.59, "Rb–N": 3.05}, "neighbours": {"Rb": "4 N (2 at 3.05 and 2 at 3.30 Å) and 3 Br (1 at 3.41 and 2 at 3.52 Å)", "N": "3 H at 1.02 Å and 2 Rb at 3.05 and 3.30 Å (Rb–N–Rb 92°)", "H1": "1 N at 1.02 Å, facing 1 Br at 2.77 Å (N–H···Br 133°)", "H2": "1 N at 1.02 Å, facing 1 Br at 2.91 Å (N–H···Br 134°)", "H3": "1 N at 1.02 Å, facing 1 Br at 2.59 Å (N–H···Br 164°)", "Br": "2 H at 2.59 Å (bonded to other atoms) and 3 Rb (1 at 3.41 and 2 at 3.52 Å)"}, "lowest_mixture_of_other_formulas": [{"formula": "NH3", "space_group": "P2_13", "share_of_atoms": 0.8, "formation_energy_eV_per_atom": -0.365, "structure_is_from": "the Materials Project"}, {"formula": "RbBr", "space_group": "Pm-3m", "share_of_atoms": 0.2, "formation_energy_eV_per_atom": -1.985, "structure_is_from": "the Materials Project"}], "energy_above_that_mixture_meV_per_atom": 16}, "structure": {"cell": {"a": 11.295, "b": 8.3, "c": 7.039, "beta": 127}, "sites": [["Rb", "4e", 0, 0.2097, 0.25], ["N", "8f", 0.2068, 0.4512, 0.26], ["H", "8f", 0.1215, 0.4468, 0.0831], ["H", "8f", 0.2139, 0.4339, 0.8162], ["H", "8f", 0.2024, 0.0691, 0.7353], ["Br", "4e", 0, 0.7994, 0.25]], "relaxed_in": "r²SCAN+rVV10", "before_relaxation": {"source": "a calculated one from the Alexandria database", "space_group": "C2/c", "cell": {"a": 11.326, "b": 8.641, "c": 7.167, "beta": 111.47}, "sites": [["Rb", "4e", 0, 0.1985, 0.25], ["N", "8f", 0.1813, 0.4322, 0.2022], ["H", "8f", 0.1401, 0.4188, 0.0497], ["H", "8f", 0.1696, 0.4541, 0.7319], ["H", "8f", 0.2237, 0.0879, 0.7631], ["Br", "4e", 0, 0.8004, 0.25]]}}, "notes_on_the_results": {"notes": ["DFT reaches this structure both by itself and after a learned potential has taken the relaxation's first steps. No distortion of lower symmetry was looked for, except any that an order of spins or orbitals brings, so the crystal may be unstable against one.", "The crystal's relaxation moved far from the starting structure.", "The crystal's strongest bonds, judged by their lengths, formed chains before its relaxation, and now form a three-dimensional network. A bond that joins them, Rb–N, has shortened from 4.40 to 3.30 Å.", "The RbBr in the mixture lies 3 meV per atom below its usual form, which is in space group Fm-3m (COD 9009737).", "No moments survive from a start with parallel spins.", "The band gap is direct, at Γ."]}, "run_times": {"relaxation_and_ground_state": ["The learned potential PET-MAD, first guess at the structure, which DFT may not use (20 atoms): 19 s on 4 vCPUs (Intel Xeon).", "r²SCAN+rVV10 single point, 3 runs (20 atoms): from 6 s (32 k-points, spin-polarised) to 8 s (36 k-points, spin-polarised) on 16 vCPUs (Intel Xeon), summing to 21 s.", "r²SCAN+rVV10 relaxation, 4 runs (20 atoms): from 4 s (24 k-points, 2 steps) to 10 s (36 k-points, 9 steps) on 16 vCPUs, summing to 28 s.", "r²SCAN+rVV10 single point with band energies (20 atoms, 36 k-points, bands at 68 k-points): 6 s on 16 vCPUs (Intel Xeon).", "r²SCAN+rVV10 single point with band energies (20 atoms, 36 k-points, bands at 5 k-points): 7 s on 4 vCPUs (Intel Xeon).", "Together these used 16 vCPU-minutes."]}}